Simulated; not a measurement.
{"formula": "ZnVSiO5", "space_group": "P-1", "property": "refractive index and optical absorption", "method": {"name": "r²SCAN+U by independent particles, moved to HSE06's gap, without excitons, local fields, phonons or spin–orbit coupling", "program": "dft", "known_error": "We have no test on magnets, and in our tests on 54 other crystals with direct gaps over 1.2 eV, it missed the refractive index measured below the gap by 3% on average."}, "notes": ["The onsets share the error of HSE06's gap. In our tests on seven magnetic oxides of Ti or V, HSE06's gap was 0.9 to 2.2 eV wider than the measured one.", "Coordinates of k are in the reciprocal axes of the conventional cell.", "The remaining notes are on the crystal's structure and ground state.", "r²SCAN+U can choose the wrong magnetic order, or give one to a crystal that really has none.", "A U can give moments to a compound with one d electron that really has none, as it does the metal SrVO₃, and VO₂, whose ions really pair."], "caution": "Some of these results are doubtful; see the notes after them.", "values": {"refractive_index_at_long_wavelengths": 2.03, "electronic_permittivity": 4.13, "refractive_index_at_589_nm": 2.12, "refractive_index_at_589_nm_by_polarisation": {"at 11° from b": 1.94, "at 45° from a": 2.12, "at 20° from c": 2.28}, "birefringence_at_long_wavelengths": 0.267, "birefringence_at_589_nm": 0.345, "abbe_number": 13, "onset_of_direct_absorption_at_1_per_μm_eV": 2.92, "onset_above_band_gap_eV": 0.13, "onset_of_direct_absorption_at_10_per_μm_eV": 3.18, "direct_absorption_at_589_nm_per_μm": 0, "efficiency_of_an_ideal_solar_cell_0.5_μm_thick_by_direct_absorption_percent": 5.1}, "structure": {"cell": {"a": 5.139, "b": 5.46, "c": 7.087, "alpha": 106.6, "beta": 107.04, "gamma": 101.23}, "sites": [["Zn", "2i", 0.274, 0.6627, 0.2733], ["V", "1a", 0, 0, 0], ["V", "1b", 0, 0, 0.5], ["Si", "2i", 0.3154, 0.6461, 0.7571], ["O", "2i", 0.0818, 0.6514, 0.8727], ["O", "2i", 0.1026, 0.955, 0.2715], ["O", "2i", 0.2389, 0.7682, 0.5719], ["O", "2i", 0.3379, 0.3415, 0.6667], ["O", "2i", 0.3653, 0.1888, 0.0675]], "relaxed_in": "r²SCAN+U (U = 1 eV on V)", "starting_structure": "a calculated one from the Alexandria database"}, "ground_state": {"method": "r²SCAN+U", "program": "dft", "energy_above_hull_meV_per_atom": 46, "magnetic_order": "ferromagnetic", "kind_of_order_is_decided_in_this_method": false}, "notes_on_the_results": {"notes": ["Every transition is moved up by 1.56 eV, which makes the least direct gap 2.87 eV, as in HSE06. The band gap in HSE06 is 2.79 eV, and without phonons nothing is absorbed between the two.", "The transition across r²SCAN+U's least direct gap, at a point near k = (−0.13, 0.52, 0.01), is weak: its Kane energy 2|p|²/m is 0.03 eV, as a mean over polarisations. The first transition at that point whose mean Kane energy is 1 eV or more lies 2.45 eV higher.", "Some polarisation reaches 1 per μm at 2.87 eV, and at 3.11 eV all of them do, a spread of 0.24 eV. The first polarisation lies at 38° from c and the last at 13° from b, 83° apart.", "Up to 10 eV, the mean ε₂, smoothed, has peaks of 1.9 at 3.3 eV, 2.9 at 4.6 eV, 4.1 at 5.5 eV and 3.4 at 7.9 eV.", "Sunlight (AM1.5G) offers 3.2 mA/cm² above the band gap of 2.79 eV, of which a film 500 nm thick on a mirror, with no reflection at its front, absorbs 2.2 by direct transitions. With only the radiative loss of a perfect absorber with that gap, a film's efficiency would be 5.1%. That is as uncertain as the absorption near the edge.", "The shift exceeds the gap that it corrects, so the strength of the absorption near the edge is uncertain. Where that absorption is strong, the index is uncertain too, even at long wavelengths. In a magnet one shift for all transitions is crude, and those within an ion's own shell, which colour many such crystals, are missing.", "The remaining notes are on the crystal's structure and ground state.", "The magnetic order is undecided, since the lowest states are too close to rank with confidence.", "The gap depends on the order: in r²SCAN+U and on the same k-points, another state, with opposed spins and no net moment, has a gap that is 0.11 eV wider."]}, "run_times": {"this_property": ["HSE06 single point with band energies (16 atoms, 45 k-points, bands at 11 k-points, spin-polarised): 55 s on 16 vCPUs (AMD EPYC).", "r²SCAN+U single point with independent-particle optics, 2 runs (16 atoms, 336 k-points, spin-polarised): 66 s (1 k-point for the optics, 31 empty bands) and 28 min (52 empty bands) on 16 vCPUs (AMD EPYC).", "Together these used 8.0 vCPU-hours."]}}